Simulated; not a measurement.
{"formula": "(C6H10N2)Cl2", "space_group": "P-1", "property": "band gap", "method": {"name": "HSE06, without phonons or spin–orbit coupling, but for the values that name the coupling", "program": "dft", "known_error": "In our tests on crystals of molecules or rare-gas atoms, HSE06's gap was 2 to 4.6 eV narrower than our G₀W₀'s and 3.8 narrower than one measured band gap, though 0.3 above one edge of absorption."}, "notes": ["Coordinates of k are in the reciprocal axes of the conventional cell."], "values": {"band_gap_eV": 5.0, "gap_type": "indirect", "valence_top_at": "zone-boundary point k = (0.5, 0, 0.5)", "conduction_bottom_at": "zone-boundary point k = (0, 0.5, 0)", "least_direct_gap_eV": 5.25, "least_direct_gap_at": "zone-boundary point k = (0.5, 0, 0.5)", "band_gap_with_spin_orbit_eV": 5.0}, "structure": {"cell": {"a": 4.241, "b": 5.781, "c": 8.569, "alpha": 71.05, "beta": 75.87, "gamma": 78.87}, "sites": [["C", "2i", 0.0676, 0.4336, 0.1579], ["C", "2i", 0.0697, 0.7283, 0.8873], ["C", "2i", 0.1392, 0.6608, 0.0475], ["H", "2i", 0.0696, 0.6687, 0.5804], ["H", "2i", 0.1238, 0.905, 0.7985], ["H", "2i", 0.2503, 0.7825, 0.0857], ["H", "2i", 0.2606, 0.487, 0.3425], ["H", "2i", 0.2851, 0.1868, 0.3485], ["N", "2i", 0.1422, 0.3583, 0.3255], ["Cl", "2i", 0.4401, 0.8011, 0.3707]], "relaxed_in": "r²SCAN+rVV10", "starting_structure": "a measured one from the Crystallography Open Database"}, "ground_state": {"method": "r²SCAN+rVV10", "program": "dft", "energy_above_hull_meV_per_atom": 147, "band_gap_eV": 4.19, "magnetic_order": "none"}, "notes_on_the_results": {"notes": ["Spin–orbit coupling doesn't change the gap in r²SCAN on this structure, and so is taken not to change HSE06's."]}, "run_times": {"this_property": ["HSE06 single point with band energies (20 atoms, 30 k-points, bands at 6 k-points): 12 s on 16 vCPUs (AMD EPYC).", "r²SCAN single point (20 atoms, 60 k-points): 9 s on 4 vCPUs (AMD EPYC).", "r²SCAN single point (20 atoms, 216 k-points): 10 s on 16 vCPUs (AMD EPYC).", "r²SCAN single point with band energies, 2 runs (20 atoms, 60 k-points): 7 s (bands at 173 k-points) and 7 s (bands at 29 k-points) on 16 vCPUs (AMD EPYC).", "r²SCAN+SOC single point with band energies (20 atoms, 60 k-points, with a search for the band edges over many further k-points): 9 s on 16 vCPUs (AMD EPYC).", "Together these used 13 vCPU-minutes.", "Of these, the runs added for a study of the band edges with spin–orbit coupling (methods run: r²SCAN, r²SCAN+SOC) used 9.4 vCPU-minutes.", "A calculation may also rest on runs that weren't added for it."]}}